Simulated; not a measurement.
{"formula": "Sc4InSbO", "space_group": "Cmcm", "property": "plasma frequency and Fermi velocity", "method": {"name": "r²SCAN", "program": "The DFT code and BoltzTraP2 26.3.1", "known_error": "In our tests on 28 metals, its plasma frequencies missed the measured ones by 13% in the median and were mostly too high, most of all in the magnets Fe and FeSn, at 1.7 and 2.6 times the measured."}, "notes": ["BoltzTraP2 interpolated the bands from 808 irreducible k-points. The sums over the Fermi surface are at 300 K, without spin–orbit coupling. The plasma frequency is Drude's, unscreened. All electrons are taken to have one mean free path λ, which isn't calculated. Correlations that make electrons heavier are left out.", "These are the figures of the magnetic order that is given, and can change much with that order."], "caution": "The crystal's structure or ground state is in some doubt; see the notes after the results.", "values": {"plasma_frequency_eV": 2.08, "rms_fermi_velocity_1e5_m_per_s": 2.51, "resistivity_times_mean_free_path_1e-16_ohm_m2": 29.8, "lowest_plasma_frequency_eV": 1.88, "highest_plasma_frequency_eV": 2.23, "resistivity_times_mean_free_path_along_best_axis_1e-16_ohm_m2": 26.2, "resistivity_times_mean_free_path_along_worst_axis_1e-16_ohm_m2": 37.3, "spin_polarisation_of_current_percent": 26}, "structure": {"cell": {"a": 6.077, "b": 15.305, "c": 6.076}, "sites": [["Sc", "4c", 0, 0.0863, 0.25], ["Sc", "4c", 0, 0.4139, 0.25], ["Sc", "8d", 0.25, 0.25, 0], ["In", "4c", 0, 0.6074, 0.25], ["Sb", "4c", 0, 0.8918, 0.25], ["O", "4c", 0, 0.2497, 0.25]], "relaxed_in": "r²SCAN", "starting_structure": "a calculated one from the Alexandria database"}, "ground_state": {"method": "r²SCAN", "program": "dft", "energy_above_hull_meV_per_atom": 73, "magnetic_order": "ferromagnetic"}, "notes_on_the_results": {"notes": ["The plasma frequency is 2.23 eV along c, 2.11 along a and 1.88 along b, with a root mean square of 2.08.", "The resistivity times λ is 26.2 × 10⁻¹⁶ Ω m² along c, 28.0 along a and 37.3 along b, with a harmonic mean of 29.8.", "The mean plasma frequency is 1.65 eV for the majority spin and 1.27 eV for the minority spin, which add in squares. In these sums the two spins have 0.30 and 0.23 states per eV and atom, with root-mean-square velocities of 2.63 and 2.33 × 10⁵ m/s. With one relaxation time, the current's spin polarisation is 26%, in favour of the majority spin.", "The remaining notes are on the crystal's structure and ground state.", "DFT often gives a metal weak moments that the real one lacks, so this one's may not be real."]}, "run_times": {"this_property": ["r²SCAN single point with band energies, 7 runs (14 atoms, 320 k-points, spin-polarised): from 40 s (bands at 320 k-points) to 3.6 min (bands at 808 k-points) on 16 vCPUs, summing to 9.2 min.", "BoltzTraP2, band interpolation and Boltzmann transport, 4 runs (14 atoms, 18 bands): from 4 s (342 irreducible k-points) to 9 s (808 irreducible k-points) on 4 vCPUs (AMD EPYC), summing to 23 s.", "Together these used 2.5 vCPU-hours."]}}